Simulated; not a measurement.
{"formula": "Sr4PdAu", "space_group": "C2/c", "property": "orbital make-up of the electronic states", "method": {"name": "r²SCAN+rVV10, with Löwdin's projections of the states", "program": "our DFT code", "known_error": "In our tests on 61 crystals, our DFT code and VASP agreed within 0.05 eV on a centre and 1 point on a share nine times in ten, but another choice of orbitals often changes a share by 10 to 60% of itself, and typically moves a centre by 0.1 eV, or by 0.3 for an early metal's d and 0.7 for a metal's p."}, "notes": ["Our DFT code projects the states on free atoms' orbitals, made orthogonal by Löwdin's method, and our own script averages over energy, so counts and shares are approximate.", "A shell's centre is the mean energy of the middle 80% of its filled states, over all its element's atoms, and its marks are the means around their 10% and 90% points. Its count includes its share of the bonds, so a formally empty shell has one too.", "Energies are from the Fermi level, and states are counted down to −12 eV. A shell may have gaps between its marks, so its centre is a mean and needn't be a level. Weight in a distant band can pull a mark far out, and the centre too.", "Densities of states are of both spins, and are converged to about 5%, except beside narrow peaks and in dips. Those at the Fermi level are averaged over about 0.1 eV, so beside a steep edge they take in its tail.", "The rest of the states lies in shells that aren't named, such as most elements' outer s, or in no orbital, as between the atoms. Most metals' empty p shells aren't projected on, so their neighbours' counts and shares take in part of that weight.", "The empty d shell of Sr is projected on for the shares, and not for the counts.", "The d shell of Sr is wide enough to take in part of the neighbours' states, so its weight at the Fermi level can be too high.", "These states are calculated without spin–orbit coupling, which would split Au 5d."], "structure": {"cell": {"a": 8.928, "b": 17.273, "c": 7.587, "beta": 125.88}, "sites": [["Sr", "8f", 0.241, 0.1891, 0.2463], ["Sr", "8f", 0.2434, 0.0545, 0.7423], ["Pd", "4e", 0, 0.071, 0.25], ["Au", "4e", 0, 0.5725, 0.25]], "relaxed_in": "r²SCAN+rVV10", "starting_structure": "a calculated one from the Alexandria database"}, "values": {"filled_shells": {"Pd 4d": {"electrons_per_atom": 9.8, "centre_eV": -2.9, "lower_mark_eV": -3.0, "upper_mark_eV": -2.8}, "Au 5d": {"electrons_per_atom": 9.9, "centre_eV": -4.93, "lower_mark_eV": -5.0, "upper_mark_eV": -4.8}}, "states_at_the_fermi_level_per_eV_per_atom": 0.69, "mean_states_per_eV_per_atom_in_ranges_from_the_fermi_level": {"−1.5 to 0 eV": 0.5, "−0.3 to 0 eV": 0.6, "0 to 0.3 eV": 0.69, "0 to 1.5 eV": 0.96}, "shares_at_the_fermi_level_percent": {"Sr 4d": 66, "Pd 4d": 1, "Au 5d": 1, "the rest": 32}, "states_at_the_fermi_level_per_eV_per_atom_of_its_element": {"Sr 4d": 0.68, "Pd 4d": 0.051, "Au 5d": 0.024}}, "ground_state": {"method": "r²SCAN+rVV10", "program": "our DFT code", "energy_above_hull_meV_per_atom": 69, "magnetic_order": "none"}, "notes_on_the_results": {"notes": ["Within 1.5 eV of the Fermi level the density of states, per eV and atom and averaged over about 0.1 eV, is highest (1.31) at +1.10 eV. Within 1.5 eV of the Fermi level it is lowest (0.31) at −0.55 eV."]}, "run_times": {"this_property": ["Our DFT code, r²SCAN+rVV10 single point with density of states, 2 runs (12 atoms, 6×6×6 k-mesh, 10×10×10 k-mesh for the density of states): 70 to 76 s each on 16 vCPUs (AMD EPYC).", "Of these, the runs added for the analysis of the shells (methods run: r²SCAN+rVV10) used 20 vCPU-minutes.", "Of these, the runs added for the analysis of the Fermi level (methods run: r²SCAN+rVV10) used 19 vCPU-minutes.", "A calculation may also rest on runs that weren't added for it."]}}